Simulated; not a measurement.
{"formula": "RbCaPuCl6", "space_group": "P-31c", "property": "magnetic ordering temperature, exchange couplings and magnons", "method": {"name": "r²SCAN+U (U = 1 eV on Pu) fit to collinear orders' energies, with a classical Monte Carlo", "program": "The DFT code and UppASD 6.0.2", "known_error": "Our tests had too few crystals with such spins to give its error."}, "notes": ["These values belong to the calculated collinear order, which may well not be the real one, and another order would have others.", "The couplings are from the energies of collinear orders, with the relaxed crystal held. 9 runs were made, in cells of up to 36 atoms. The k-meshes have 8 to 32 points. The order's distortion, which is averaged out of the structure, is left out of these runs too. It lowers the calculated order, so the model can understate that order's stability and its ordering temperature.", "The remaining notes are on the crystal's structure and ground state.", "With spin–orbit coupling a gap in r²SCAN+U is usually too narrow, so it needn't be nearer the real one than the gap without.", "r²SCAN+U can choose the wrong magnetic order, or give one to a crystal that really has none."], "caution": "Some of these results are doubtful; see the notes after them.", "structure": {"cell": {"a": 7.209, "c": 13.918}, "sites": [["Rb", "2b", 0, 0, 0], ["Ca", "2c", "1/3", "2/3", 0.25], ["Pu", "2d", "2/3", "1/3", 0.25], ["Cl", "12i", 0, 0.371, 0.6408]], "relaxed_in": "r²SCAN+U (U = 1 eV on Pu)", "starting_structure": "a calculated one from the Alexandria database"}, "values": {"curie_temperature_K": null}, "ground_state": {"method": "r²SCAN+U", "program": "dft", "energy_above_hull_meV_per_atom": 19, "magnetic_order": "ferromagnetic", "kind_of_order_is_decided_in_this_method": false}, "notes_on_the_results": {"notes": ["The fit is too poor for any of the figures below to be given as a value. Such a misfit comes from couplings of more than two spins, from orbitals that are filled differently in different orders, or from longer couplings than could be fitted.", "They are fitted to E = −Σ J e·e over pairs of unit vectors, so a positive J favours parallel spins. There are 2 couplings, out to 8.1 Å, which take in those of longer bonds. The fit misses the energies by 0.00 meV per spin, where those energies span 0.00 meV per spin. The spins are Pu 5.0 μB, by the orders' net moments. Spin–orbit coupling is left out, and the functional describes the f moments of Pu badly, so what follows may be far from the truth.", "No coupling reaches 0.01 meV, so its spins are as good as free, and there are no values.", "The remaining notes are on the crystal's structure and ground state.", "The ground state's moments on plutonium are the spins alone, without the orbital moments that spin–orbit coupling brings. The real moments on plutonium, and their order, may be quite different, or they may vanish.", "The magnetic order is undecided, since the lowest states are too close to rank with confidence. The spins lie 7.2 Å or more apart and hardly couple, so they would be paramagnetic at all but the lowest temperatures.", "An order of the f orbitals strains the crystal by up to 0.3% and shifts atoms by up to 0.03 Å, which is averaged out in the structure that is given."]}, "run_times": {"this_property": ["r²SCAN+U single point, 2 runs (18 atoms, 32 k-points, spin-polarised): 3.0 to 4.3 min each on 4 vCPUs (Intel Xeon).", "r²SCAN+U single point, 7 runs (36 atoms, spin-polarised): from 1.9 min (12 k-points) to 3.9 min (16 k-points) on 16 vCPUs (Intel Xeon), summing to 18 min.", "Together these used 5.2 vCPU-hours."]}}